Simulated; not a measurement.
{"formula": "La4Bi2Te", "space_group": "I-42d", "property": "relaxed structure and formation energy", "method": {"name": "r²SCAN+rVV10", "program": "our DFT code", "known_error": "On compounds with a large volume per atom in our tests, it missed measured formation enthalpies by 0.06 eV per atom and volumes by 1.7% on average. Its competing phases and elements may have used any of our builds. Put on one zero, their energies agreed within 0.13 meV per atom in nine of ten, but about one magnetic run in fifty ended in another state."}, "notes": ["A learned potential took the relaxation's first steps, and DFT finished it. No distortion of lower symmetry was looked for, except any that an order of spins or orbitals brings, so the crystal may be unstable against one.", "The hull is built from a list of measured and predicted phases of these elements, in the same method. Most of those were relaxed by a learned potential and then loosely by DFT, which in a few left the potential's cell as it was.", "Without spin–orbit coupling, which lowers free atoms of Tl, Pb, Bi and Po, the cohesive energy is too high.", "The states at the Fermi level are averaged over about 0.1 eV.", "The formation energy is relative to double hcp La, rhombohedral Bi and trigonal Te.", "Our list of phases has no other structure of this formula, so none was compared."], "values": {"formation_energy_eV_per_atom": -1.265, "energy_above_hull_meV_per_atom": 47, "cohesive_energy_eV_per_atom": 4.77, "band_gap_eV": 0.0, "states_at_fermi_level_per_eV_per_atom": 0.99, "unenhanced_sommerfeld_coefficient_mJ_per_K2_per_mol_of_atoms": 2.34, "density_g_per_cm3": 7.88, "volume_Å3_per_atom": 33.14, "magnetic_order": "none", "formation_energy_with_spin_orbit_eV_per_atom": -1.25, "band_gap_with_spin_orbit_eV": 0.0, "states_at_fermi_level_with_spin_orbit_per_eV_per_atom": 0.98, "dimensions_of_bonding": 3, "is_polar": false, "nearest_neighbours_Å": {"La–Te": 3.2, "La–Bi": 3.27}, "neighbours": {"La": "2 Te at 3.20 and 3.53 Å, 4 Bi at 3.27 to 3.51 Å and 3 La (1 at 3.70, 1 at 3.73 and 1 at 3.83 Å)", "Bi": "8 La at 3.27 to 3.51 Å", "Te": "8 La (4 at 3.20 and 4 at 3.53 Å)"}, "lowest_mixture_of_other_formulas": [{"formula": "La2BiTe", "space_group": "I4_1/amd", "share_of_atoms": 0.571, "formation_energy_eV_per_atom": -1.598, "structure_is_from": "Alexandria"}, {"formula": "La2Bi", "space_group": "I4/mmm", "share_of_atoms": 0.429, "formation_energy_eV_per_atom": -0.93, "structure_is_from": "the Materials Project"}], "energy_above_that_mixture_meV_per_atom": 47}, "structure": {"cell": {"a": 9.729, "c": 9.803}, "sites": [["La", "16e", 0.0729, 0.183, 0.3019], ["Bi", "8d", 0.3796, 0.25, 0.125], ["Te", "4a", 0, 0, 0]], "relaxed_in": "r²SCAN+rVV10", "before_relaxation": {"source": "a calculated one from the Alexandria database", "space_group": "I-42d", "cell": {"a": 9.772, "c": 9.845}, "sites": [["La", "16e", 0.0729, 0.1826, 0.3017], ["Bi", "8d", 0.3789, 0.25, 0.125], ["Te", "4a", 0, 0, 0]]}}, "notes_on_the_results": {"notes": ["The values with spin–orbit coupling rest on a further run, with no atom moved. All the others leave it out. In our tests on six compounds, our DFT code and VASP differed by 0.01 eV per atom on average in the coupling's effect on the formation energy. The coupling's change in the states at the Fermi level is only rough, above all near a band's edge, since its tetrahedra aren't corrected for the bands' curvature.", "The relaxed crystal is itself among the listed phases, one from Alexandria.", "Weak moments appear on a coarse mesh of k-points, but not on the finest."]}, "run_times": {"relaxation_and_ground_state": ["The learned potential PET-MAD, first guess at the structure, which DFT may not use (14 atoms): 10 s on 4 vCPUs (AMD EPYC).", "Our DFT code, r²SCAN+rVV10 single point, 11 runs (14 atoms): from 27 s (72 k-points, light settings) to 6.8 min (72 k-points, spin-polarised, light settings) on 4 vCPUs, summing to 24 min.", "Our DFT code, r²SCAN+rVV10 single point (14 atoms, 192 k-points, spin-polarised): 6 s on one H100 GPU.", "Our DFT code, r²SCAN+rVV10 single point (14 atoms, 72 k-points, spin-polarised, light settings): 1.7 min on 16 vCPUs (AMD EPYC).", "Our DFT code, r²SCAN+rVV10 relaxation (14 atoms, 5×5×5 k-mesh, spin-polarised, 5 steps): 94 s on 16 vCPUs (Intel Xeon).", "Our DFT code, r²SCAN+rVV10 relaxation (14 atoms, 5×5×5 k-mesh, 4 steps): 4 s on one H100 GPU.", "Our DFT code, r²SCAN+rVV10 single point with band energies (14 atoms, 5×5×5 k-mesh, bands at 59 k-points): 5 s on one H100 GPU.", "Our DFT code, r²SCAN+rVV10 single point with density of states (14 atoms, 45 k-points, 360-point k-mesh for the density of states): 42 s on 4 vCPUs (Intel Xeon 6975P-C).", "Our DFT code, r²SCAN+rVV10+SOC single point with density of states (14 atoms, 45 k-points, 360-point k-mesh for the density of states): 60 s on 16 vCPUs (AMD EPYC).", "Together these used 2.8 vCPU-hours and 15 s of an H100."]}}